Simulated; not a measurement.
{"formula": "Pd3Au2Sn8", "space_group": "Cmmm", "property": "Mössbauer parameters", "of": {"nucleus": "197Au"}, "method": {"name": "r²SCAN", "program": "dft", "known_error": "Those of linear gold(I) were 11 to 38% too small, and those of square-planar gold(III) up to 1.9 mm/s off, most of all where the measured one is near zero."}, "notes": ["Spin–orbit coupling is left out, which can move the gradients at and beside Au and Sn. In our tests it moved some heavy elements' by next to nothing, and Bi's in Bi₂Se₃ by over half.", "The line was fitted to shifts from −1.47 to +2.45 mm/s, so one outside that range may be further off.", "The remaining notes are on the crystal's structure and ground state.", "r²SCAN puts grey tin, the reference for Sn, about 0.1 eV per atom too far below white tin, the metal (against the real difference in Mehl et al., arXiv:2010.07168). So a metal's formation energy can be about 0.1 eV too high for each Sn atom, as our fit to measured intermetallics also finds, with a wide scatter. That changes its energy above the hull only where elemental Sn is a competing phase."], "values": {"sites": {"Au": {"isomer_shift_mm_per_s": null, "quadrupole_splitting_mm_per_s": 0.3, "Vzz_1e21_V_per_m2": 2.59, "asymmetry": 0.67, "Vzz_axis": "along b"}}}, "structure": {"cell": {"a": 9.39, "b": 13.767, "c": 4.593}, "sites": [["Pd", "2a", 0, 0, 0], ["Pd", "4h", 0.2489, 0, 0.5], ["Au", "4i", 0, 0.2562, 0], ["Sn", "4j", 0, 0.1249, 0.5], ["Sn", "4j", 0, 0.3849, 0.5], ["Sn", "8p", 0.249, 0.123, 0]], "relaxed_in": "r²SCAN", "starting_structure": "a calculated one from the Alexandria database"}, "ground_state": {"method": "r²SCAN", "program": "dft", "energy_above_hull_meV_per_atom": 132, "magnetic_order": "none"}, "notes_on_the_results": {"notes": ["The parameters are for atoms at rest. Velocities are for the γ ray of 77.3 keV. The splitting has the sign of eQVzz, for the ground level's tabulated quadrupole moment Q of +547 mb (Stone, IAEA, INDC(NDS)-0833, 2021).", "At Au the isomer shift comes out as +2.65 mm/s.", "At Au, a coarser mesh of k-points changes the quadrupole splitting by 0.04 mm/s.", "By Löwdin's projections in the DFT code, Au's d orbitals hold 9.61 electrons, and dxy + dx²−y² − (dxz + dyz)/2 − dz² is +0.01, with z along the axis of Vzz. These counts move charge from anions to cations, so they compare only between sites with like neighbours, and to about 0.03 electron. A positive imbalance makes Vzz more positive, but uneven p orbitals, which aren't counted, often outweigh it.", "The isomer shift is against a source in Pt, from the density at the nucleus by a straight line that is fitted to the measured shifts of 12 sites. It misses those by nearly a fifth of their range, so the shift isn't given as a value.", "The remaining notes are on the crystal's structure and ground state.", "The crystal's relaxation began in space group P2/m with 13 atoms in the primitive cell, and ended within 0.03 Å of the higher symmetry of space group Cmmm."]}, "run_times": {"this_property": ["r²SCAN single point with electric field gradients (13 atoms, 616 k-points): 45 s on 16 vCPUs (Intel Xeon).", "r²SCAN single point with electric field gradients on a coarser k-mesh as a check (13 atoms, 288 k-points): 1.9 min on 4 vCPUs (Intel Xeon).", "r²SCAN single point (13 atoms, 288 k-points): 44 s on 16 vCPUs (Intel Xeon).", "Together these used 31 vCPU-minutes."]}}